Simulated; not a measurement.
{"what": "the N 1s, Si 2p and O 1s XPS lines at a defect", "defect": "interstitial H", "place": "3.8 Å into the amorphous SiO₂ from interface 2, 4H-SiC(11-20) under nitrided SiO₂", "stack": "nitrided SiO₂ on 4H-SiC(11-20)", "series": ["XPS lines: interstitial H in a stack of nitrided SiO₂ on 4H-SiC(11-20), by its depth at interface 2, 4H-SiC(11-20) under nitrided SiO₂"], "model": "The clean cell has 251 atoms and is 10.7 × 10.1 Å in the plane. It repeats 15 Å of 4H-SiC and 12 Å of amorphous SiO₂, with no vacuum. In the plane the 4H-SiC has r²SCAN's lattice constant (a = 3.078 Å). The film is one small, fully bonded network of about 2.3 g/cm³, which stands in for the glass. Each face has seven Si–O and one C–Si bonds to the film, with six threefold N atoms in place of C. The cell is one of 48 networks that were annealed by switching bonds under a model of springs, with four H atoms on chosen sorts of site. The learned potential PET-MAD relaxed the lowest, and r²SCAN chose among eight for a low energy, a clean gap, a small field in the channel and a usual density. The cell was aged until 47 anneals and pushes with PET-MAD proposed nothing that r²SCAN put 0.01 eV lower. r²SCAN then relaxed its atoms and its period. A real interface has many local structures, and this is only one.", "method": "XPS binding energies by ΔSCF in VASP 6.6.1, with plane waves to 420 eV and PAW potentials, in the screened hybrid HSE06, the meta-GGA r²SCAN and the GGA PBEsol, each self-consistent. A binding energy is the total energy with one core electron taken from one atom, less the ground state's, with the atoms held. The valence electrons relax about the hole. The hole is spherical and has no spin, and the other core electrons are frozen, so there are no multiplets, spin–orbit splittings, satellites or widths. The structures were relaxed beforehand in our DFT code's HSE06. The runs have the one k-point (¼, ¼, ¼). The electron leaves the cell, and the hole's periodic images are removed by this study's own solution of Komsa and Pasquarello's model, with the layers' calculated optical permittivities. That leaves a lone hole at its nearest interface, with the thick layer on each side going on for ever, and with any layer of under 8.5 Å between them as it is. No layer has free carriers. The defect has the lowest form that a search found near its site, from starts that were built by rule or proposed by learned potentials. It's named as it was built, and its bonds show what it became. Only a few of the added and near atoms have a hole. Most near ones were picked for a bond to an added atom or for the largest change of their potential in our DFT code, so they aren't typical. Each charge has the spin that a search for lower electronic states found in our DFT code, and keeps it with the hole. Of the charges that stayed at the defect, those given are up to three that HSE06 has lowest as the Fermi level crosses the gap of 4H-SiC, with the one at its top, and the neutral one of a bare O vacancy. None under −4 was tried, and those over +4 only for some impurities and added protons. The defect's own images are removed by that model too, with static permittivities, and its cell is lined up with the clean stack at the far atoms. The PAW files are C, H, N, O and Si_GW. VASP's warning from BRMIX comes once, as a charged cell's run starts from neutral atoms' densities, and is harmless there. Where mixing didn't settle, a run went on by direct minimisation, and any error from FEXCP is that first try's.", "known_errors": "Against measurements, this study's HSE06 values (r²SCAN's at metals) were off on average by 0.32 eV (28.4%) in 55 shifts of atoms at interfaces or defects (with the right sign in 50 of the 51 of 0.3 eV or more), 0.33 eV (12.1%) in 16 shifts between layers (with the right sign in 16 of the 16 of 0.3 eV or more) and 0.42 eV (42% of a typical shift of 1 eV) in 38 lines counted from another element's or from a metal's Fermi level. Our marks are 25% with nine right signs in ten for each of the first two groups, and 0.5 eV for the third. By those, the first misses. Without GeO₂'s values, whose miss led us to change Ge's PAW file, the first group was 0.29 eV (26.6%) off, and the first misses. 49 more measured values have no calculated one. A measured peak's assignment to a bonding is itself often inferred, and some were measured on another shell, as Ga's and Ge's 3d. Of the shifts in the first two groups, Si's 36 were 0.20 eV (10.8%) off; O's 12 were 0.50 eV (32.1%) off. As a test of the frozen core, HSE06's shifts between gas molecules were set against all-electron ΔSCF in PySCF: N 1s was, on average over 5 shifts, 0.07 eV (2%) off; Si 2p was, on average over 5 shifts, 0.26 eV (12%) too large; O 1s was, on average over 15 shifts, 0.02 eV (1%) off. In r²SCAN, a cell of twice the area moved six shifts in three clean stacks by up to 0.04 eV (4% of a shift of 1 eV), and a 4 × 4 mesh of k-points by up to 0.01. A shift between two layers includes this model's interface dipole. Its error can only be judged from the band offsets, which have the functional's own error too. Over this study's defects the size checks average 0.02, 0.03 and 0.07 eV at charges 0, ±1 and ±2 (about 9, 3 and 6% of the initial-state changes), though far-reaching forms have none. At ±3 and ±4, where few have one, the correction for the defect's images averages 0.4 eV (25%). No higher charge has one, so those are the least sure. ", "conventions": "A shift is positive where the binding energy is higher, and counts from a layer's mean line in the clean stack: Si 2p from that of the 4H-SiC and O 1s from that of the amorphous SiO₂. A mean line is that of the layer's regular inner atoms, with their mean initial state and the mean screening of up to three of them. A shift's initial-state part is that of the core's Kohn–Sham level in the ground state, and its final-state part is the rest, which comes from how the hole is screened. Each binding energy is calculated as a difference from the same line in a gas, and put on an absolute scale by the measured N 1s at 405.56 eV in NH₃ (as given in Huang, J. Chem. Theory Comput., 20, 7990, 2024), Si 2p at 107.3 eV in SiH₄ (as given in Ozaki, arXiv:1607.05544, 2016) and O 1s at 539.9 eV in H₂O (as given in Huang, J. Chem. Theory Comput., 20, 7990, 2024). A shift uses no measured value. The valence edge of 4H-SiC is its bulk's, at the layer's middle in the clean stack, in each functional's own bands, and a crystal's includes spin–orbit coupling. Its distance from this cell's last filled level is our DFT code's, with r²SCAN's for PBEsol. A measurement from the Fermi level is higher by that level's height over the edge. An IAO charge is an atom's charge in our DFT code's intrinsic atomic orbitals, in HSE06, without the hole. Atoms keep their numbers in the clean stack. A depth counts from the plane that divides two layers, which an interface's own atoms can lie on either side of. Both interfaces are 4H-SiC(11-20) under nitrided SiO₂. Added atoms follow the last. A change is an atom's binding energy with the defect, less its own in the clean stack. Places in Å count from the defect's centre, with z across the layers. A size check is what a cell of twice the area, relaxed again, would add to a line's initial-state part, going by the potential at that atom in our DFT code's HSE06. The values don't include it.", "mean_lines_of_the_clean_stack": [{"line": "Si 2p", "layer": "4H-SiC", "inner_atoms": 48, "of_which_a_hole_counts_in_the_mean": 1, "shift_eV": "the zero", "Si 2p binding energy from the valence edge of 4H-SiC, eV": {"HSE06": 99.26, "r²SCAN": 99.61, "PBEsol": 99.83}, "standard_deviation_of_their_initial_state_shifts_in_PBEsol_eV": 0.07, "slope_of_the_layer's_initial_state_shifts_along_z_in_PBEsol_eV_per_nm": 0.0, "part of the line that is screening by the other layers, in the continuum model, eV": 0.04}, {"line": "Si 2p", "layer": "amorphous SiO₂", "inner_atoms": 16, "of_which_a_hole_counts_in_the_mean": 3, "shift_eV": {"HSE06": 2.8, "r²SCAN": 2.86, "PBEsol": 2.62}, "Si 2p binding energy from the valence edge of 4H-SiC, eV": {"HSE06": 102.06, "r²SCAN": 102.47, "PBEsol": 102.45}, "standard_deviation_of_their_initial_state_shifts_in_PBEsol_eV": 0.14, "slope_of_the_layer's_initial_state_shifts_along_z_in_PBEsol_eV_per_nm": 0.04, "part of the line that is screening by the other layers, in the continuum model, eV": -0.16}, {"line": "O 1s", "layer": "amorphous SiO₂", "inner_atoms": 29, "of_which_a_hole_counts_in_the_mean": 3, "shift_eV": "the zero", "O 1s binding energy from the valence edge of 4H-SiC, eV": {"HSE06": 531.08, "r²SCAN": 531.55, "PBEsol": 531.76}, "standard_deviation_of_their_initial_state_shifts_in_PBEsol_eV": 0.12, "slope_of_the_layer's_initial_state_shifts_along_z_in_PBEsol_eV_per_nm": 0.04, "part of the line that is screening by the other layers, in the continuum model, eV": -0.16}], "the_same_atoms_in_the_clean_stack": [{"atom": "N12", "place": "0.9 Å into the 4H-SiC from interface 2", "bonds_angstrom": {"Si5": 1.741, "Si11": 1.763, "Si31": 1.77}, "bond_angles_degrees": [115, 116, 116], "iao_charge": -1.08, "N 1s binding energy from the valence edge of 4H-SiC, eV": {"HSE06": 396.13, "r²SCAN": 396.51, "PBEsol": 396.84}}, {"atom": "Si173", "place": "3.5 Å into the amorphous SiO₂ from interface 2", "bonds_angstrom": {"O233": 1.604, "O208": 1.61, "O242": 1.629, "O202": 1.642}, "iao_charge": 1.85, "Si 2p shift, eV": {"HSE06": 2.9, "r²SCAN": 2.96, "PBEsol": 2.73}, "parts_of_PBEsol's_shift_eV": {"initial_state": 1.19, "final_state": 1.54}}, {"atom": "O202", "place": "3.8 Å into the amorphous SiO₂ from interface 2", "bonds_angstrom": {"Si189": 1.639, "Si173": 1.642}, "bond_angles_degrees": [123], "iao_charge": -0.91, "O 1s shift, eV": {"HSE06": 0.12, "r²SCAN": 0.1, "PBEsol": 0.12}, "parts_of_PBEsol's_shift_eV": {"initial_state": 0.16, "final_state": -0.04}}], "with_the_defect": [{"charge": "+1", "net_spin_moment_mu_B": 0, "Fermi levels at which our DFT code's HSE06 has it lowest of the charges that stayed at the defect, in eV over the valence edge of 4H-SiC where that layer comes nearest, in a gap of 3.13 eV": [0.0, 2.47], "place": "0.1 Å into the amorphous SiO₂ from interface 2", "new_bonds_angstrom": {"N12–H252": 1.03}, "atoms_with_a_hole": [{"atom": "N12", "which": "bonded to the added H", "place": "0.8 Å into the 4H-SiC from interface 2", "bonds_angstrom": {"H252": 1.028, "Si5": 1.841, "Si31": 1.896, "Si11": 1.897}, "iao_charge": -0.89, "N 1s binding energy from the valence edge of 4H-SiC, eV": {"HSE06": 398.99, "r²SCAN": 399.34, "PBEsol": 399.47}, "change_eV": {"HSE06": 2.86, "r²SCAN": 2.83, "PBEsol": 2.64}, "parts_of_PBEsol's_change_eV": {"initial_state": 2.45, "final_state": 0.19}, "size_check_eV": 0.01}, {"atom": "Si173", "which": "6.0 Å from the defect's centre", "place": "3.5 Å into the amorphous SiO₂ from interface 2", "bonds_angstrom": {"O208": 1.603, "O233": 1.609, "O242": 1.636, "O202": 1.64}, "iao_charge": 1.86, "Si 2p shift, eV": {"HSE06": 3.27, "r²SCAN": 3.33, "PBEsol": 3.06}, "parts_of_PBEsol's_shift_eV": {"initial_state": 1.53, "final_state": 1.53}, "change_eV": {"HSE06": 0.37, "r²SCAN": 0.37, "PBEsol": 0.34}, "parts_of_PBEsol's_change_eV": {"initial_state": 0.34, "final_state": 0.0}, "size_check_eV": 0.01}, {"atom": "O202", "which": "6.2 Å from the defect's centre", "place": "3.8 Å into the amorphous SiO₂ from interface 2", "bonds_angstrom": {"Si189": 1.639, "Si173": 1.64}, "bond_angles_degrees": [122], "iao_charge": -0.91, "O 1s shift, eV": {"HSE06": 0.47, "r²SCAN": 0.46, "PBEsol": 0.45}, "parts_of_PBEsol's_shift_eV": {"initial_state": 0.47, "final_state": -0.02}, "change_eV": {"HSE06": 0.35, "r²SCAN": 0.35, "PBEsol": 0.32}, "parts_of_PBEsol's_change_eV": {"initial_state": 0.31, "final_state": 0.01}, "size_check_eV": 0.01}], "near_atoms_angstrom": {"H252": [0.0, 0.0, 0.0], "N12": [0.44, -0.29, 0.88], "O196": [-0.84, -0.26, -2.17], "Si5": [2.14, 0.41, 0.85], "Si11": [0.41, -2.19, 0.76], "Si31": [-0.61, 0.37, 2.31], "O210": [-0.22, -2.38, -0.72], "O206": [2.81, -0.12, -0.52], "O226": [-2.83, -0.1, -0.66], "Si168": [-0.65, -1.86, -2.2], "O207": [-0.6, 2.86, -0.52], "Si172": [-2.32, 0.42, -2.1], "N6": [2.14, 2.15, 0.93], "C32": [-0.58, 2.24, 2.23], "C24": [-2.34, -0.29, 2.23], "Si13": [-3.36, 0.36, 0.79], "Si15": [-1.54, 3.02, 0.8], "Si173": [-4.8, -0.62, -3.48], "O202": [-4.44, -2.2, -3.76]}, "PBEsol's initial-state changes of the near atoms' lines, with no hole, eV": {"N12 1s": 2.45, "O196 1s": 0.75, "Si5 2p": 0.88, "Si11 2p": 0.96, "Si31 2p": 0.85, "O210 1s": 0.76, "O206 1s": 0.68, "O226 1s": 0.49, "Si168 2p": 0.58, "O207 1s": 0.47, "Si172 2p": 0.54, "N6 1s": 0.58, "C32 1s": 0.54, "C24 1s": 0.55, "Si13 2p": 0.42, "Si15 2p": 0.42}}, {"charge": "−1", "net_spin_moment_mu_B": 0, "Fermi levels at which our DFT code's HSE06 has it lowest of the charges that stayed at the defect, in eV over the valence edge of 4H-SiC where that layer comes nearest, in a gap of 3.13 eV": [2.47, 3.13], "place": "3.5 Å into the amorphous SiO₂ from interface 2", "new_bonds_angstrom": {"Si173–H252": 1.49}, "atoms_with_a_hole": [{"atom": "N12", "which": "5.9 Å from the defect's centre", "place": "0.9 Å into the 4H-SiC from interface 2", "bonds_angstrom": {"Si5": 1.746, "Si11": 1.763, "Si31": 1.767}, "bond_angles_degrees": [116, 116, 116], "iao_charge": -1.08, "N 1s binding energy from the valence edge of 4H-SiC, eV": {"HSE06": 395.8, "r²SCAN": 396.18, "PBEsol": 396.54}, "change_eV": {"HSE06": -0.33, "r²SCAN": -0.33, "PBEsol": -0.3}, "parts_of_PBEsol's_change_eV": {"initial_state": -0.3, "final_state": 0.0}, "size_check_eV": 0.02}, {"atom": "Si173", "which": "bonded to the added H", "place": "3.5 Å into the amorphous SiO₂ from interface 2", "bonds_angstrom": {"H252": 1.491, "O208": 1.669, "O202": 1.739, "O233": 1.739, "O242": 1.755}, "iao_charge": 1.53, "Si 2p shift, eV": {"HSE06": 0.6, "r²SCAN": 0.69, "PBEsol": 0.55}, "parts_of_PBEsol's_shift_eV": {"initial_state": -0.75, "final_state": 1.3}, "change_eV": {"HSE06": -2.29, "r²SCAN": -2.27, "PBEsol": -2.18}, "parts_of_PBEsol's_change_eV": {"initial_state": -1.94, "final_state": -0.24}, "size_check_eV": -0.01}, {"atom": "O202", "which": "2.2 Å from the defect's centre", "place": "4.0 Å into the amorphous SiO₂ from interface 2", "bonds_angstrom": {"Si189": 1.591, "Si173": 1.739}, "bond_angles_degrees": [128], "iao_charge": -0.92, "O 1s shift, eV": {"HSE06": -2.34, "r²SCAN": -2.32, "PBEsol": -2.19}, "parts_of_PBEsol's_shift_eV": {"initial_state": -1.95, "final_state": -0.24}, "change_eV": {"HSE06": -2.46, "r²SCAN": -2.42, "PBEsol": -2.31}, "parts_of_PBEsol's_change_eV": {"initial_state": -2.11, "final_state": -0.2}, "size_check_eV": 0.0}], "near_atoms_angstrom": {"H252": [0.0, 0.0, 0.0], "Si173": [1.32, 0.7, -0.03], "O202": [2.04, -0.82, -0.46], "O242": [0.86, 1.62, 1.39], "O208": [1.05, 1.66, -1.37], "O229": [-2.01, -2.3, 0.39], "Si191": [-0.42, 2.37, 1.93], "O201": [-1.42, 2.73, 0.72], "O233": [2.94, 1.27, 0.23], "O249": [-2.26, -1.22, -2.0], "O213": [0.79, -1.3, 3.0], "O193": [0.28, -3.26, 1.28], "Si178": [-3.07, -1.76, -0.69], "O206": [-1.38, 1.54, 2.97], "Si177": [-1.0, -3.53, 0.34], "O239": [-3.76, -0.56, 0.09], "O221": [-1.46, 0.98, -3.39], "N12": [-3.75, 1.29, 4.42]}, "PBEsol's initial-state changes of the near atoms' lines, with no hole, eV": {"Si173 2p": -1.94, "O202 1s": -2.11, "O242 1s": -2.03, "O208 1s": -1.68, "O229 1s": -0.64, "Si191 2p": -1.24, "O201 1s": -0.81, "O233 1s": -1.72, "O249 1s": -0.59, "O213 1s": -0.37, "O193 1s": -0.49, "Si178 2p": -0.61, "O206 1s": -0.67, "Si177 2p": -0.53, "O239 1s": -0.61, "O221 1s": -0.57}}], "agreement_of_the_functionals_on_the_changes": {"margin": 0.1, "all methods": {"on_each_atom's_sign": {"agree": 6, "disagree": 0}, "on_each_pair's_order": {"agree": 14, "disagree": 0, "too_close_to_tell": 1}}, "r²SCAN against HSE06": {"on_each_atom's_sign": {"agree": 6, "disagree": 0}, "on_each_pair's_order": {"agree": 14, "disagree": 0, "too_close_to_tell": 1}, "mean_difference": 0.005, "mean_absolute_difference_as_percent_of_the_mean_size": 1.0, "mean_absolute_difference_in_changes_between_atoms_as_percent_of_their_mean_size": 1.2}, "PBEsol against HSE06": {"on_each_atom's_sign": {"agree": 6, "disagree": 0}, "on_each_pair's_order": {"agree": 14, "disagree": 0, "too_close_to_tell": 1}, "mean_difference": 0.00167, "mean_absolute_difference_as_percent_of_the_mean_size": 6.6, "mean_absolute_difference_in_changes_between_atoms_as_percent_of_their_mean_size": 6.6}}, "median minutes for one hole on 32 CPUs, with each functional starting from the last one's orbitals": {"PBEsol": 3.0, "r²SCAN": 3.6, "HSE06": 13.9}, "run_times": ["single points of the ground state in VASP, in PBEsol, then r²SCAN, then HSE06, 3 runs (251 to 252 atoms): 1,236 to 2,100 s each on 32 vCPUs (AMD EPYC, Intel Xeon).", "single points with a core hole in VASP, in PBEsol, then r²SCAN, then HSE06, 16 runs (251 to 252 atoms): 831 to 1,960 s each on 32 vCPUs (AMD EPYC, Intel Xeon)."]}